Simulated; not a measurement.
{"material": "amorphous Si₇₇Y₁₇La₆ oxide", "family": "silicate glasses and oxynitrides", "design": {"base": "Si", "second": "Y", "second_percent": 17, "third": "La", "third_percent": 6, "fourth": null, "fourth_percent": 0, "nitrogen": 0}, "nominal_atomic_percent": {"La": 2.08, "O": 65.34, "Si": 26.69, "Y": 5.89}, "method": "One cell of this glass, which learned potentials quenched from the melt and DFT then relaxed. One cell's values scatter about the glass's. Springs kept the hot anions from pairing. So fast a quench leaves more disorder than a real glass has, and the composition may really crystallise or unmix. VASP then calculated the cells in r²SCAN+rVV10 at one k-point, without spin. A cell counts as relaxed if no force is over 0.15 eV/Å. A learned potential proposes how the ions follow a strain or a field, and directions in which it slides are pinned. That can leave one cell's modulus a fifth too high. The moduli are Voigt's averages, an upper bound. Neighbours are counted within 1.32 times the cation's usual distance to its three nearest anions, and their means are over the cations. The mean bond length averages each kind of bond's median. The formation energy is from the elements' crystals and molecules, whose runs had their own cutoff and k-meshes, with no correction. The electrons' responses are plain r²SCAN's. The spectrum is of independent electrons on a finer mesh, with the empty bands raised by HSE06's shift. Tauc's line is fitted where α is 30,000 to 200,000 per cm, and no gap is given where it ends well below the cells' lowest transitions. The index is at 633 nm, from ε∞ in a finite field, with that spectrum's dispersion.", "check_against_measurements": {"summary": "Against measurements on dense films and bulk glasses of oxides and oxynitrides, this method's mean error, and its root-mean-square error in a change, were: density 1% low and 5% (45 cases); Young's modulus 18% low and 21% (29 cases); index 1% high and 3% (34 cases); dielectric constant κ 3% low and 37% (76 cases); Tauc gap 13% low and 23% (31 cases, and 1 with no value). Over amorphous materials of all sorts, they were 1% high and 2% for 50 bond lengths, and 1% high and 13% for 53 coordination numbers. No formation energy or thermal conductivity was compared.", "properties": {"density": {"bar": "met", "least_change_taken_as_resolved": "12%"}, "Young's modulus": {"bar": "missed, with an error in a change of 21% (23% among films), against a bar of 11% and 64% for predicting no change", "least_change_taken_as_resolved": "26%"}, "refractive index": {"bar": "missed, with an error in a change of 4.1% among films, against a bar of 3.5% and 19% for predicting no change", "least_change_taken_as_resolved": "7%"}, "dielectric constant κ": {"bar": "missed, with an error in a change of 37% (45% among films), against a bar of 15% and 90% for predicting no change", "least_change_taken_as_resolved": "57%"}, "Tauc gap": {"bar": "missed, with an error in a change of 23%, against a bar of 9% and 39% for predicting no change", "least_change_taken_as_resolved": "26%"}, "mean bond length": {"bar": "missed, with an error in a change of 2.7% among films, against a bar of 2% and 22% for predicting no change", "least_change_taken_as_resolved": "4%"}, "mean coordination number": {"bar": "missed, with an error in a change of 13% (15% among films), against a bar of 10% and 69% for predicting no change", "least_change_taken_as_resolved": "17%"}}}, "atoms_in_the_cell": {"La": 2, "O": 66, "Si": 27, "Y": 6}, "density_g_per_cm3": 2.918, "youngs_modulus_gpa": 61.311, "mean_coordination": 4.429, "mean_bond_length_angstrom": 1.852, "formation_energy_ev_per_atom": -3.154, "bulk_modulus_gpa": 45.667, "shear_modulus_gpa": 24.02, "failures": [], "structure_from_the_learned_potential": {"cubic_cell_side_angstrom": 11.44, "positions_angstrom": {"La": [[10.55, 4.221, 9.997], [0.121, 0.181, 8.2]], "O": [[5.519, 6.24, 10.191], [5.475, 0.06, 9.329], [2.891, 0.788, 2.0], [2.788, 6.329, 3.487], [11.345, 4.492, 7.915], [11.329, 6.839, 6.289], [5.037, 3.977, 3.887], [6.108, 7.849, 6.365], [4.647, 7.365, 1.826], [10.285, 7.461, 2.458], [7.308, 3.323, 2.841], [0.264, 10.899, 5.565], [8.003, 7.736, 0.24], [9.525, 2.309, 10.035], [9.402, 1.057, 0.939], [7.363, 7.471, 8.712], [10.047, 7.831, 9.25], [3.762, 7.353, 7.524], [3.239, 9.795, 2.933], [1.858, 5.105, 6.517], [4.919, 0.291, 0.435], [3.344, 11.278, 5.08], [9.85, 5.693, 0.63], [2.835, 5.43, 1.053], [7.878, 8.455, 3.067], [7.381, 0.862, 7.628], [7.552, 11.045, 5.357], [10.308, 9.414, 4.073], [5.753, 2.584, 8.545], [10.08, 0.486, 3.48], [2.385, 4.344, 9.775], [0.986, 3.629, 0.399], [6.12, 3.848, 6.163], [6.835, 4.973, 8.213], [4.823, 0.741, 6.901], [1.999, 7.829, 1.453], [4.176, 4.501, 7.914], [2.158, 3.499, 2.838], [4.974, 2.451, 1.812], [2.075, 10.229, 0.561], [0.439, 5.353, 2.247], [0.441, 9.345, 8.176], [7.397, 5.637, 1.595], [3.232, 2.259, 11.267], [5.558, 10.284, 3.806], [2.184, 0.954, 7.372], [8.09, 5.474, 10.341], [6.66, 9.935, 11.197], [3.192, 2.556, 5.766], [5.97, 1.434, 4.094], [7.377, 9.748, 7.784], [1.011, 6.731, 8.682], [4.692, 5.998, 5.402], [7.326, 1.018, 10.857], [0.611, 8.487, 10.72], [7.618, 0.02, 2.692], [1.044, 2.235, 9.588], [7.125, 5.518, 4.27], [0.852, 10.814, 2.891], [9.529, 11.105, 10.062], [3.965, 8.647, 5.186], [9.53, 9.984, 1.709], [3.183, 8.16, 10.531], [9.426, 4.997, 3.11], [8.712, 8.011, 6.37], [9.6, 10.876, 7.102]], "Si": [[6.85, 6.053, 9.39], [9.411, 8.768, 2.828], [8.962, 1.008, 10.787], [6.096, 11.4, 10.823], [9.178, 0.08, 2.186], [8.029, 11.013, 6.917], [10.416, 5.898, 2.184], [5.827, 4.919, 5.003], [3.35, 1.001, 6.221], [5.661, 3.974, 7.729], [5.816, 2.73, 3.135], [8.294, 6.174, 0.353], [4.541, 7.493, 6.177], [3.969, 1.463, 1.022], [4.006, 10.003, 4.332], [7.406, 8.183, 7.206], [2.236, 10.746, 2.086], [7.828, 4.858, 2.964], [11.193, 10.867, 4.067], [1.676, 4.457, 1.685], [6.706, 11.422, 4.039], [5.84, 1.044, 8.103], [0.188, 8.099, 9.21], [0.605, 5.839, 7.262], [3.149, 6.796, 2.008], [2.04, 8.658, 0.062], [1.971, 3.051, 10.647]], "Y": [[3.487, 6.351, 9.403], [8.498, 9.153, 10.008], [6.314, 8.585, 1.587], [2.823, 4.54, 4.579], [10.644, 8.84, 6.271], [2.255, 3.32, 7.758]]}}, "structure_relaxed_by_dft": {"cubic_cell_side_angstrom": 11.432, "positions_angstrom": {"La": [[10.542, 4.228, 9.986], [0.139, 0.187, 8.188]], "O": [[5.513, 6.237, 10.175], [5.445, 0.066, 9.333], [2.888, 0.788, 2.014], [2.805, 6.319, 3.483], [11.334, 4.484, 7.908], [11.315, 6.838, 6.29], [5.034, 3.984, 3.873], [6.084, 7.86, 6.373], [4.659, 7.357, 1.814], [10.292, 7.467, 2.447], [7.31, 3.319, 2.841], [0.269, 10.904, 5.57], [8.009, 7.741, 0.244], [9.51, 2.321, 10.035], [9.395, 1.067, 0.942], [7.362, 7.463, 8.697], [10.035, 7.819, 9.219], [3.725, 7.351, 7.515], [3.253, 9.783, 2.912], [1.858, 5.098, 6.514], [4.919, 0.27, 0.462], [3.335, 11.267, 5.063], [9.854, 5.701, 0.622], [2.838, 5.421, 1.042], [7.875, 8.441, 3.064], [7.374, 0.87, 7.643], [7.55, 11.053, 5.362], [10.292, 9.415, 4.08], [5.712, 2.583, 8.54], [10.079, 0.498, 3.482], [2.385, 4.327, 9.773], [0.988, 3.609, 0.403], [6.104, 3.83, 6.15], [6.824, 4.968, 8.196], [4.828, 0.723, 6.884], [2.009, 7.814, 1.451], [4.163, 4.515, 7.897], [2.169, 3.489, 2.838], [4.973, 2.457, 1.799], [2.064, 10.218, 0.563], [0.453, 5.349, 2.24], [0.456, 9.334, 8.183], [7.405, 5.622, 1.588], [3.225, 2.225, 11.25], [5.56, 10.274, 3.82], [2.196, 0.961, 7.358], [8.084, 5.474, 10.332], [6.661, 9.922, 11.178], [3.203, 2.557, 5.751], [5.954, 1.439, 4.091], [7.368, 9.746, 7.782], [1.006, 6.71, 8.683], [4.694, 5.998, 5.404], [7.309, 1.024, 10.853], [0.595, 8.445, 10.731], [7.611, 0.02, 2.695], [1.04, 2.217, 9.574], [7.125, 5.513, 4.272], [0.851, 10.79, 2.896], [9.511, 11.101, 10.061], [3.945, 8.634, 5.175], [9.527, 9.983, 1.71], [3.173, 8.173, 10.508], [9.433, 5.001, 3.108], [8.696, 8.017, 6.352], [9.595, 10.866, 7.107]], "Si": [[6.846, 6.048, 9.373], [9.409, 8.765, 2.828], [8.946, 1.015, 10.784], [6.085, 11.387, 10.82], [9.173, 0.088, 2.19], [8.023, 11.015, 6.924], [10.424, 5.901, 2.178], [5.821, 4.916, 4.999], [3.361, 0.999, 6.203], [5.644, 3.972, 7.716], [5.811, 2.733, 3.126], [8.294, 6.178, 0.35], [4.523, 7.489, 6.176], [3.969, 1.452, 1.028], [4.003, 9.989, 4.321], [7.394, 8.184, 7.198], [2.233, 10.738, 2.086], [7.832, 4.857, 2.967], [11.185, 10.864, 4.072], [1.683, 4.444, 1.68], [6.7, 11.421, 4.044], [5.825, 1.042, 8.104], [0.188, 8.082, 9.209], [0.602, 5.831, 7.258], [3.163, 6.784, 2.001], [2.032, 8.647, 0.063], [1.968, 3.03, 10.64]], "Y": [[3.483, 6.348, 9.4], [8.495, 9.148, 9.997], [6.307, 8.603, 1.593], [2.822, 4.533, 4.581], [10.635, 8.836, 6.275], [2.255, 3.316, 7.751]]}}, "run_times": ["melt and quench on the learned potential PET-MAD-S 1.6 (with VASP's single points, to correct its pressure), 6 runs (101 atoms): 6,676 to 8,158 s each on 4 vCPUs (AMD EPYC).", "r²SCAN+rVV10 relaxation in VASP, 6 runs (101 atoms): 364 to 1,110 s each on 16 vCPUs (AMD EPYC, Intel Xeon).", "r²SCAN response to a field in VASP, 4 runs (101 atoms): 2,194 to 2,552 s each on 16 vCPUs (AMD EPYC).", "r²SCAN+rVV10 force constants in VASP, 4 runs (101 atoms): 618 to 906 s each on 16 vCPUs (AMD EPYC).", "r²SCAN+rVV10 elastic constants in VASP, 6 runs (101 atoms): 864 to 1,700 s each on 16 vCPUs (AMD EPYC).", "HSE06 levels in VASP, 4 runs (101 atoms): 259 to 518 s each on 16 vCPUs (AMD EPYC, Intel Xeon).", "r²SCAN optical spectrum in VASP, 4 runs (101 atoms): 618 to 1,346 s each on 16 vCPUs (AMD EPYC).", "r²SCAN response to a field in VASP (again, by damped steps, as the Born charges had missed their sum rule), 2 runs (101 atoms): 2,944 to 3,013 s each on 16 vCPUs (AMD EPYC)."]}